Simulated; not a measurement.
{"material": "amorphous Si₄O₅N₂", "defect": "H in place of N", "method": "These results are calculated by density functional theory, in the hybrid HSE06 unless a key names another functional. The film is modelled by 6 periodic cells, with no surface, which were chosen from 32 for a low energy, a wide gap and few dangling bonds. First learned NEP potentials quenched them from the melt at about 4 K/ps and a chosen density, with springs against gas molecules, and the learned PET-MAD-S 1.6 annealed those. r²SCAN then aged each by keeping whichever of over 100 local disturbances lowered it, and r²SCAN+rVV10 relaxed it to zero stress. Plain r²SCAN then relaxed its atoms once more. Each site is a random N atom of a cell. The film only relaxes about the defect, and isn't melted or annealed with it, so an impurity that was there during growth may be bonded otherwise. Our plane-wave PAW DFT code relaxed each charge at fixed volume and spin, first in r²SCAN (500 eV) from distorted starts and from the neighbouring charges' structures, and then in HSE06 (450 eV) from the best of those, at the k-point (¼, ¼, ¼), with Γ too for the band edges. Spin–orbit coupling and zero-point motion are left out. Charged cells have Kumagai and Oba's correction, and vertical levels that of Gake et al., both in our own code, with the film's dielectric constants from perturbation theory in r²SCAN, at Γ in one to three of its cells.", "known_error": "In our tests, mostly on vacancies, H and main-group guests in oxides and nitrides, a site's thermodynamic level in HSE06 moved by 0.05 eV in VASP at the same structures (root mean square), by 0.2 in a cell four times as large, and by 0.2 with 60% more starts, which moved a mean of six sites by 0.1. Most hardly moved, and a few by 1 eV or more. Those starts moved HSE06's vertical levels by 0.4 eV, and formation energies in both HSE06 and r²SCAN by 0.2, apart from two sites in Si₃N₄. Where we compared them, HSE06's gaps of such cells lay from about 1.5 eV under measured ones (SiO₂ and AlN) to about 1 over (Nb₂O₅), so whether a level near an edge is in a real film's gap isn't settled.", "check_against_measurements": "We found no measured level of an identified defect in an amorphous nitride. In HSE06, eleven vertical levels in amorphous oxides were 0.9 eV from measured absorption, photoemission and detrapping energies (root mean square), which misses our bar of 0.6, though an absorption also has the attraction that these leave out. The error in a change was 1.2 eV, against 2.1 for predicting none. HSE06's thermodynamic levels in two silicate glasses failed against redox potentials in melts: under 80% of pairs were in order, and changes were worse than predicting none. A melt compensates each charge and these cells don't, and the errors follow the defect's charge, by about 1 eV for each unit.", "warnings": ["Some of these results are doubtful; see the notes after them."], "definitions": "A level is the Fermi level at which two relaxed charges are equal in energy, whatever barrier lies between them. A vertical level keeps the atoms of its first charge, and has no attraction between electron and hole. Each method's edges are its own highest filled and lowest empty levels of the same cell with nothing added. They can be tail states, and they and the film's own traps can lie on the miscoordinated atoms that a fast quench leaves. U is the level at which a charge gains an electron less that at which it loses one. It is given only at sites where every carrier is on or beside the defect, so its mean needn't be the difference of the mean levels. A carrier counts as spread if under about half of it lies in a sphere of 15 atoms' volume. So small a cell can't hold a shallow, hydrogen-like state. A state with no unpaired electron is spin-restricted. Each method has its own state of each charge, which is the lowest that it found, except that one with a spread carrier has to be 0.7 eV lower to count, and one with a carrier trapped elsewhere 0.5 eV. Charges that weren't tried can be lower, as the film itself can trap further carriers. A bond is any contact within 0.45 Å of the covalent radii's sum that no third atom bridges at over 80°. Formation energies have the Fermi level at the method's own valence edge, and exchange atoms with H₂ molecules and N₂ molecules. They leave out what the glass itself gained, where undoing the defect shows a gain. An atom's spin or share is that in its Voronoi cell.", "charges_tried": ["+2", "+1", "0", "−1"], "site": "6 of 6", "place_angstrom": [8.12, 10.41, 4.03], "bonds_of_the_N_that_was_there_in_r2scan": "Si at 1.69, Si at 1.72, Si at 1.77 Å", "the_host_cells_atoms_by_number_of_bonds_in_r2scan": {"N": {"2": 1, "3": 19}, "O": {"2": 50}, "Si": {"3": 1, "4": 39}}, "structure_before_relaxing_made_from_the_r2scan_host": {"lattice_angstrom": [[11.639, 0.125, -0.219], [0.125, 11.409, -0.137], [-0.219, -0.137, 11.221]], "positions_angstrom": {"N1": [9.36, 0.56, 6.52], "N2": [5.11, 6.68, 9.82], "N3": [4.92, 9.62, 1.82], "N4": [10.39, 4.58, 4.05], "N5": [7.69, 3.04, 0.42], "N6": [8.94, 5.2, 1.93], "N7": [-0.1, 7.8, 9.24], "N8": [3.77, 2.01, 8.81], "N9": [6.03, 2.82, 7.15], "N10": [2.62, 10.43, 1.35], "N11": [6.72, 1.04, 2.52], "N12": [0.15, 7.5, 0.45], "N13": [10.82, 1.34, 8.37], "N14": [5.14, 2.8, 1.83], "N15": [5.77, 8.65, 4.25], "N16": [9.09, 8.79, 10.3], "N17": [6.52, 9.17, 8.76], "N18": [7.24, 10.09, 6.27], "N19": [10.32, 3.21, 6.05], "O20": [1.63, 0.79, 9.92], "O21": [9.0, 10.52, 8.47], "O22": [10.14, 2.74, 1.54], "O23": [1.78, 6.83, 2.58], "O24": [3.99, 0.15, 11.02], "O25": [11.39, 1.98, 3.76], "O26": [6.8, 8.66, 0.02], "O27": [10.94, 6.97, 2.81], "O28": [6.47, 1.94, 9.36], "O29": [1.51, 8.33, 7.02], "O30": [6.81, 4.61, 9.1], "O31": [7.72, 3.83, 5.15], "O32": [6.71, 7.11, 2.31], "O33": [9.65, 4.24, 10.77], "O34": [1.25, 3.5, 5.06], "O35": [3.26, 4.7, 9.05], "O36": [4.26, 7.05, 2.67], "O37": [3.21, 3.71, 6.64], "O38": [8.88, 7.87, 1.41], "O39": [0.13, 2.66, 10.81], "O40": [3.54, 6.96, 7.78], "O41": [3.2, 2.75, 0.05], "O42": [8.24, 10.43, 1.23], "O43": [1.72, 5.82, 6.23], "O44": [9.09, 5.71, 6.29], "O45": [4.17, 9.08, 10.32], "O46": [1.31, 2.94, 8.44], "O47": [11.62, 4.85, 1.42], "O48": [5.34, 0.11, 7.84], "O49": [7.44, 6.06, 0.03], "O50": [4.67, 9.39, 6.62], "O51": [8.29, 7.85, 5.11], "O52": [3.16, 5.06, 4.18], "O53": [0.12, 10.09, -0.1], "O54": [5.31, 2.63, 4.48], "O55": [4.01, 0.62, 3.23], "O56": [0.45, 9.22, 2.4], "O57": [0.14, 0.42, 1.9], "O58": [3.25, 4.86, 1.61], "O59": [8.62, 7.87, 7.78], "O60": [3.39, 7.6, 5.29], "O61": [9.38, 0.69, 2.84], "O62": [10.71, 7.83, 6.32], "O63": [7.2, 1.27, 5.3], "O64": [5.22, 4.52, -0.13], "O65": [11.38, 10.12, 7.49], "O66": [0.38, 5.12, 10.25], "O67": [3.37, 9.87, 4.19], "O68": [2.34, 6.84, 10.17], "O69": [8.63, 2.96, 8.0], "Si70": [11.46, 4.39, -0.17], "Si71": [0.51, 1.89, 9.44], "Si72": [4.17, 3.78, 0.84], "Si73": [3.1, 5.95, 2.8], "Si74": [10.68, 1.49, 2.4], "Si75": [2.38, 4.53, 5.5], "Si76": [6.56, 2.73, 5.54], "Si77": [10.83, 8.68, 10.42], "Si78": [4.06, 10.2, 0.36], "Si79": [3.13, 1.33, 10.28], "Si80": [7.97, 6.51, 1.48], "Si81": [9.78, 2.12, 7.2], "Si82": [5.96, 10.03, 7.37], "Si83": [7.32, 9.12, 4.83], "Si84": [7.12, 3.17, 8.47], "Si85": [9.25, 4.4, 5.37], "Si86": [10.52, 5.41, 2.57], "Si87": [3.54, 6.28, 9.24], "Si88": [11.34, 3.29, 4.67], "Si89": [5.46, 8.11, 2.62], "Si90": [0.43, 7.6, 2.13], "Si91": [8.14, 11.36, 5.52], "Si92": [6.05, 5.34, 10.33], "Si93": [9.06, 3.79, 0.85], "Si94": [4.32, 8.9, 5.12], "Si95": [8.29, 9.09, 8.79], "Si96": [2.52, 7.18, 6.57], "Si97": [2.87, 3.36, 8.21], "Si98": [8.32, 9.03, 0.45], "Si99": [0.73, 6.69, 10.3], "Si100": [0.03, 8.41, 7.64], "Si101": [8.13, 11.3, 2.59], "Si102": [9.18, 7.32, 6.36], "Si103": [0.88, 10.41, 1.33], "Si104": [5.59, 8.34, 9.97], "Si105": [10.26, 11.23, 7.73], "Si106": [6.69, 2.3, 1.39], "Si107": [5.2, 1.7, 3.16], "Si108": [5.31, 1.65, 8.22], "Si109": [3.7, 10.49, 2.74], "H110": [8.12, 10.41, 4.03]}}, "gap_in_hse06_ev": 5.7, "gap_in_r2scan_ev": 4.69, "levels": [{"charges": "+2/+1", "above_valence_edge_in_hse06_ev": 2.39, "below_conduction_edge_in_hse06_ev": 3.31, "above_valence_edge_in_r2scan_ev": 1.63, "notes_on_hse06": ["Here the spin changes on the atoms beside the H, and hardly on the H itself."]}, {"charges": "+1/0", "above_valence_edge_in_hse06_ev": 0.72, "below_conduction_edge_in_hse06_ev": 4.98, "above_valence_edge_in_r2scan_ev": 0.13, "notes_on_hse06": ["Here the spin changes on the atoms beside the H, and hardly on the H itself."]}, {"charges": "0/−1", "above_valence_edge_in_hse06_ev": 4.59, "below_conduction_edge_in_hse06_ev": 1.11, "above_valence_edge_in_r2scan_ev": 3.81, "notes_on_hse06": ["Here a carrier lies mainly on the film's atoms beyond the defect's first neighbours at charge −1, in a trap that the film has anyway or that the defect made."]}, {"charges": "+2/0", "above_valence_edge_in_hse06_ev": 1.56, "below_conduction_edge_in_hse06_ev": 4.14, "above_valence_edge_in_r2scan_ev": 0.88}], "vertical_levels": [{"from_charge": "+2", "to_charge": "+1", "above_valence_edge_in_hse06_ev": 3.93, "below_conduction_edge_in_hse06_ev": 1.77}, {"from_charge": "+1", "to_charge": "+2", "above_valence_edge_in_hse06_ev": -0.66, "below_conduction_edge_in_hse06_ev": 6.36, "notes_on_hse06": ["Here it lies within the valence band."]}, {"from_charge": "+1", "to_charge": "0", "above_valence_edge_in_hse06_ev": 3.05, "below_conduction_edge_in_hse06_ev": 2.65}], "u_by_charge_in_hse06_ev": {"+1": -1.67}, "states_in_hse06": [{"charge": "+2", "unpaired_electrons": 0, "lowest_of_the_charges_tried_at_fermi_levels": "below 1.56 eV", "formation_energy_in_hse06_ev": 0.09, "formation_energy_in_r2scan_ev": 1.54, "correction_included_in_hse06_ev": 1.13, "bonds_of_the_added_H": "Si at 1.66, Si at 1.67 Å", "unpaired_electrons_tried_in_either_method": [0], "starts": {"HSE06": 2, "r²SCAN": 11}, "largest_force_ev_per_angstrom": 0.011, "relaxed_positions_of_atoms_that_moved_over_0.15_angstrom": {"N1": [9.1, 0.8, 6.88], "N8": [3.91, 1.88, 8.68], "N9": [6.22, 2.91, 7.12], "N18": [7.29, 10.07, 6.12], "O22": [9.96, 2.59, 1.78], "O25": [11.31, 1.87, 3.95], "O28": [6.58, 2.1, 9.37], "O30": [6.78, 4.76, 9.11], "O33": [9.66, 4.04, 10.87], "O35": [3.43, 4.63, 8.99], "O41": [3.31, 2.77, -0.11], "O44": [9.02, 5.79, 6.15], "O48": [6.11, 0.28, 7.6], "O50": [4.64, 9.68, 6.59], "O51": [8.43, 7.99, 4.94], "O57": [0.04, 0.35, 2.04], "O61": [9.34, 0.43, 3.13], "O68": [2.3, 6.7, 10.15], "O69": [8.78, 3.26, 8.18], "Si74": [10.6, 1.37, 2.61], "Si81": [9.83, 2.31, 7.39], "Si84": [7.22, 3.37, 8.51], "Si91": [7.7, 11.71, 6.31], "Si105": [10.21, 11.32, 7.85], "Si108": [5.51, 1.76, 8.2], "H110": [7.75, 10.14, 3.58]}}, {"charge": "+1", "unpaired_electrons": 1, "carriers": "on or beside the defect", "formation_energy_in_hse06_ev": 2.48, "formation_energy_in_r2scan_ev": 3.17, "correction_included_in_hse06_ev": 0.26, "bonds_of_the_added_H": "Si at 1.48 Å", "atoms_with_most_spin": [{"atom": "Si101", "spin": 0.34, "from_the_added_atom_angstrom": 2.3, "bonds": "O at 1.58, O at 1.60, N at 1.70 Å"}, {"atom": "Si91", "spin": 0.22, "from_the_added_atom_angstrom": 2.9, "bonds": "O at 1.57, N at 1.66, N at 1.70 Å"}, {"atom": "H110", "spin": 0.11}], "unpaired_electrons_tried_in_either_method": [1], "starts": {"HSE06": 2, "r²SCAN": 16}, "largest_force_ev_per_angstrom": 0.023, "relaxed_positions_of_atoms_that_moved_over_0.15_angstrom": {"N16": [9.11, 8.94, 10.4], "N18": [7.29, 10.07, 6.01], "O21": [9.04, 10.41, 8.35], "O22": [10.0, 2.62, 1.63], "O42": [8.12, 10.38, 1.41], "O44": [9.23, 5.61, 6.49], "O48": [5.53, 0.16, 7.64], "O51": [8.03, 7.54, 5.42], "O59": [8.58, 7.71, 8.03], "O61": [9.44, 0.5, 3.01], "O62": [10.52, 7.95, 6.41], "Si83": [7.28, 8.82, 4.79], "Si91": [8.13, 11.49, 5.61], "Si102": [9.1, 7.2, 6.59], "H110": [8.13, 9.29, 3.67]}}, {"charge": "0", "unpaired_electrons": 0, "carriers": "on or beside the defect", "lowest_of_the_charges_tried_at_fermi_levels": "above 1.56 eV and below 4.59 eV", "formation_energy_in_hse06_ev": 3.21, "formation_energy_in_r2scan_ev": 3.3, "bonds_of_the_added_H": "Si at 1.47 Å", "shortest_new_or_shortened_unbridged_contacts_between_the_films_cations": ["Si83–Si101 at 2.57 Å"], "other_minima": [{"uncorrected_energy_over_this_in_hse06_ev": 0.13, "unpaired_electrons": 0}], "unpaired_electrons_tried_in_either_method": [0, 2], "starts": {"HSE06": 2, "r²SCAN": 29}, "largest_force_ev_per_angstrom": 0.038, "relaxed_positions_of_atoms_that_moved_over_0.15_angstrom": {"N1": [9.3, 0.85, 6.93], "N9": [6.22, 2.69, 7.1], "N11": [6.66, 0.89, 2.51], "N13": [10.9, 1.5, 8.59], "N18": [7.23, 10.31, 6.01], "N19": [10.32, 3.4, 6.22], "O22": [10.04, 2.6, 1.77], "O25": [11.15, 1.86, 4.02], "O30": [6.62, 4.6, 9.04], "O32": [6.63, 7.03, 2.16], "O33": [9.69, 4.02, 10.87], "O39": [0.35, 2.72, 10.98], "O41": [3.35, 2.77, 0.02], "O44": [9.06, 5.99, 6.06], "O51": [8.46, 8.23, 4.87], "O54": [5.41, 2.46, 4.54], "O57": [0.1, 0.36, 2.12], "O59": [8.66, 8.07, 7.59], "O61": [9.3, 0.36, 2.95], "O62": [10.77, 8.04, 6.25], "O63": [7.59, 1.35, 5.07], "O64": [5.28, 4.62, 0.01], "O65": [11.4, 10.28, 7.57], "O69": [8.72, 3.24, 8.25], "Si71": [0.65, 1.97, 9.58], "Si74": [10.54, 1.32, 2.62], "Si76": [6.73, 2.67, 5.49], "Si81": [9.85, 2.37, 7.47], "Si82": [6.04, 10.06, 7.22], "Si83": [7.35, 9.4, 4.51], "Si91": [8.44, 11.53, 5.68], "Si93": [9.06, 3.66, 0.95], "Si100": [0.06, 8.56, 7.64], "Si101": [7.97, 11.05, 2.64], "Si102": [9.23, 7.59, 6.15], "Si105": [10.31, 11.4, 7.96], "H110": [9.35, 10.73, 4.84]}}, {"charge": "−1", "unpaired_electrons": 1, "carriers": "some trapped elsewhere in the film", "lowest_of_the_charges_tried_at_fermi_levels": "above 4.59 eV", "formation_energy_in_hse06_ev": 7.8, "formation_energy_in_r2scan_ev": 7.12, "correction_included_in_hse06_ev": 0.4, "bonds_of_the_added_H": "Si at 1.47 Å", "shortest_new_or_shortened_unbridged_contacts_between_the_films_cations": ["Si83–Si101 at 2.58 Å"], "atoms_with_most_spin": [{"atom": "Si106", "spin": 0.61, "from_the_added_atom_angstrom": 5.4, "bonds": "N at 1.61, N at 1.80, N at 1.81 Å"}], "other_minima": [{"uncorrected_energy_over_this_in_hse06_ev": 1.87, "unpaired_electrons": 1, "carriers": "on or beside the defect"}], "unpaired_electrons_tried_in_either_method": [1], "starts": {"HSE06": 2, "r²SCAN": 18}, "largest_force_ev_per_angstrom": 0.028, "relaxed_positions_of_atoms_that_moved_over_0.15_angstrom": {"N1": [9.29, 0.85, 6.93], "N5": [7.6, 2.99, 0.57], "N9": [6.21, 2.73, 7.08], "N11": [6.65, 0.83, 2.5], "N13": [10.88, 1.51, 8.59], "N18": [7.23, 10.31, 6.01], "N19": [10.34, 3.4, 6.22], "O22": [10.02, 2.59, 1.8], "O25": [11.16, 1.85, 4.03], "O30": [6.62, 4.62, 9.04], "O33": [9.64, 4.01, 10.92], "O39": [0.31, 2.73, 10.97], "O44": [9.09, 5.99, 6.08], "O51": [8.45, 8.22, 4.88], "O54": [5.45, 2.52, 4.49], "O57": [0.08, 0.36, 2.13], "O59": [8.64, 8.06, 7.6], "O61": [9.3, 0.33, 3.0], "O62": [10.76, 8.07, 6.27], "O63": [7.6, 1.36, 5.08], "O64": [5.21, 4.62, -0.01], "O65": [11.4, 10.29, 7.59], "O66": [0.18, 5.16, 10.26], "O69": [8.72, 3.27, 8.22], "Si71": [0.64, 1.99, 9.57], "Si74": [10.52, 1.31, 2.64], "Si76": [6.73, 2.69, 5.46], "Si81": [9.84, 2.37, 7.46], "Si82": [6.04, 10.07, 7.22], "Si83": [7.35, 9.4, 4.5], "Si91": [8.43, 11.53, 5.67], "Si93": [8.98, 3.63, 1.01], "Si100": [0.06, 8.57, 7.65], "Si101": [7.96, 11.06, 2.63], "Si102": [9.22, 7.59, 6.17], "Si105": [10.3, 11.41, 7.96], "Si106": [6.53, 1.86, 1.01], "H110": [9.35, 10.73, 4.86]}}], "notes_on_the_results": {"warnings": ["HSE06 often shares a hole between two O in silica, as at five of our six sites of Al there, where spin resonance finds it on one.", "In Si₃N₄, in both HSE06 and r²SCAN, a longer search lowered a few sites of defects in place of N by 2 eV or more, as the network rebonded about them, so these formation energies are the least settled."]}}